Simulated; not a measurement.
{"formula": "NH4Cl", "space_group": "P-43m", "property": "the elastic constants, and the bulk, shear and Young's moduli", "method": {"name": "small strains, starting from the crystal as relaxed in BEEF-vdW", "program": "VASP 6.6.1", "run_in": "BEEF-vdW", "as_run": ["VASP strained the relaxed crystal, in BEEF-vdW."], "in_general": "The cell is strained slightly along each independent direction, its atoms are relaxed, and the elastic constants are read from the stresses, in the ground state's own method and magnetic order. The moduli are Hill's means for a dense polycrystal at 0 K. They say how a perfect crystal gives at first, and nothing of when it yields or breaks. Our DFT code, VASP or ABINIT gives the forces and stresses, and our own scripts fit the constants to them. Outside our DFT code they also relax the atoms, and they correct VASP's stress for its cutoff.", "caveats": ["The moduli of chains, molecules or separate atoms can depend strongly on how dispersion forces are treated. In our tests on seven such crystals, rVV10 multiplied r²SCAN's bulk modulus by 1.0 to 2.1, most in a noble gas and least in those with hydrogen bonds.", "At room temperature it is cubic, with its NH₄ ions in two orientations at random. This is the cubic form that it takes when cold, in which they all have the same."]}, "notes": ["VASP strained the relaxed crystal, in BEEF-vdW.", "The moduli of chains, molecules or separate atoms can depend strongly on how dispersion forces are treated. In our tests on seven such crystals, rVV10 multiplied r²SCAN's bulk modulus by 1.0 to 2.1, most in a noble gas and least in those with hydrogen bonds."], "structure": {"cell": {"a": 3.95}, "sites": [["N", "1a", 0, 0, 0], ["H", "4e", 0.1506, 0.1506, 0.1506], ["Cl", "1b", 0.5, 0.5, 0.5]], "relaxed_in": "BEEF-vdW", "starting_structure": "a calculated one from the Materials Project"}, "values": {"bulk_modulus_in_GPa": 19, "shear_modulus_in_GPa": 10, "Young's_modulus_in_GPa": 25}, "notes_on_the_results": {"notes": ["Elastic constants in GPa (atoms relaxed under strains of about 1%): C₁₁ = 39.2, C₁₂ = 8.3, C₄₄ = 7.4.", "A polycrystal, by Hill's mean: bulk modulus 18.6 GPa, shear modulus 10.0 GPa, Young's modulus 25.5 GPa, Poisson's ratio 0.27."]}, "run_times": {"this_calculation": ["The learned potential PET-OMat, finite-difference Hessian to precondition DFT's relaxation, 2 runs (6 atoms): 6 s each on 4 vCPUs (Intel Xeon).", "VASP, BEEF-vdW relaxation in a fixed cell for the elastic constants, 2 runs (6 atoms, 500 k-points, 3 steps): 41 to 45 s each on 16 vCPUs (AMD EPYC).", "Together these used 24 vCPU-minutes."]}}